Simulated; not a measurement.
{"formula": "Co4Ir5", "space_group": "Immm", "property": "magnetic moments under pressure", "method": {"name": "r²SCAN, from cells of slightly less and more volume with the shape and atoms relaxed, at 0 K", "program": "dft", "known_error": "In our tests of r²SCAN on three strongly magnetic metals, the net moment's fall with pressure was within 12% of the measured one in two of them, but three times too small in YFe₂, and in 29 crystals whose d ln m/d ln V was 1 or more, another meta-GGA found no magnetic order in half, and typically differed by a factor of two in the rest."}, "notes": ["The values leave out spin–orbit coupling.", "The remaining notes are on the crystal's structure and ground state.", "r²SCAN puts the magnetic metals Cr, Fe and Co too low in energy beside many of their compounds, so one that has been made can seem unstable, most of all where that element is among its competing phases.", "r²SCAN can give a metal moments that are too large, or that the real one lacks, and can choose the wrong order."], "values": {"log_moment_slope_with_log_volume": 1.29, "hydrostatic_bulk_modulus_GPa": 279}, "structure": {"cell": {"a": 2.665, "b": 7.925, "c": 10.971}, "sites": [["Co", "8l", 0, 0.3357, 0.334], ["Ir", "2a", 0, 0, 0], ["Ir", "4g", 0, 0.3286, 0], ["Ir", "4i", 0, 0, 0.3275]], "relaxed_in": "r²SCAN", "starting_structure": "a calculated one from the Alexandria database"}, "ground_state": {"method": "r²SCAN", "program": "dft", "energy_above_hull_meV_per_atom": 71, "magnetic_order": "antiferromagnetic"}, "notes_on_the_results": {"notes": ["With 2% less and more volume (steps of 0.02 in ln V), and the shape and atoms relaxed, in the same magnetic order, the pressure changes by +5.87 and −5.29 GPa, which is a bulk modulus of 279 GPa. Each 1% of volume changes a by 0.29%, b by 0.30% and c by 0.42%.", "The integral of the spin density's size, which is 1.04 μB per atom, changes by −2.69% when squeezed and by +2.49% when stretched, so d ln m/d ln V is 1.29."]}, "run_times": {"this_property": ["r²SCAN relaxation in a fixed cell, 8 runs (18 atoms, 420 k-points, spin-polarised): from 48 s (1 step) to 1.7 min (3 steps) on 16 vCPUs, summing to 11 min."]}}